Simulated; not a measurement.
{"material": "amorphous SiO₂/largely crystalline HfO₂ with an oxide layer of 50% Be and 50% Zr", "family": "dipole layers between amorphous silica and largely crystalline hafnia", "design": {"dopant": "Zr", "codopant": "Be", "share": 50}, "added_cations_1e14_per_cm2": {"Be": 3.63, "Zr": 3.63}, "method": "Learned potentials made this structure. NEP89 quenched the two films, and PET-MAD relaxed them, and then, with every mass set to 25 u, melted the middle of the stack at 5000 K, held it at 3200 K for 4.5 ps, cooled it to 1400 K in 9 ps and then to 100 K, and relaxed it. r²SCAN at 500 eV (PAW, Γ point, dipole correction) then relaxed it for up to 12 steps, towards 0.12 eV/Å. Atoms tagged 0 stayed where the potentials put them, and those tagged 2 moved as one body. The undoped stacks' and crystalline oxides' values were calculated beforehand in the DFT code, with the same PAW files. A threshold shift is the vacuum step of a blank, which is the same stack with a layer of HfO₂, less this stack's.", "check_against_measurements": "This method missed its check: for six elements, differences between mean shifts were 0.32 V off, where 0.25 was allowed and predicting no change gives 0.44. That supports a large change's direction, and not its size. The other quantities are unchecked. No measured shift was compared for Be. No measured shift was compared for Zr.", "limits": "There is no silicon channel, gate metal or fixed charge, and the layer was put at the interface by hand. The potentials have no explicit long-range electrostatics. PET-MAD's energies favour large dipoles more than r²SCAN's do, so it probably exaggerates differences between layers. The slab's free faces can set its gap. The melt's height is fixed by an assumed volume for each oxide, which the added thickness mostly repeats.", "note": "This is one small glass. Its step scatters from glass to glass by 0.6 to 1.2 V, depending on the layer, so only the mean of many is a prediction. A state's shares are as the DFT code divides it among the atoms, and another division would give other shares.", "zero_of_the_shifts": "The blank only adds HfO₂ to HfO₂, which should shift nothing, yet its vacuum step lies 0.26 ± 0.05 V from that of the stack with no layer, for an unknown cause. So the zero of these shifts is unsure by about that much, and those from the blank were mostly more negative than the measured ones.", "threshold_shift_of_all_cells_V": {"mean": 0.034, "standard_error": 0.067, "cells": 128, "mean_from_the_stack_with_no_layer": 0.299}, "r2SCAN": {"vacuum_step_hafnia_less_silica_eV": -1.206, "slab_gap_eV": 4.191, "highest_filled_state_shares": {"Si": 0.0, "O": 0.96, "Hf": 0.04, "Zr": 0.0, "Be": 0.0}, "lowest_empty_state_shares": {"Si": 0.01, "O": 0.34, "Hf": 0.22, "Zr": 0.43, "Be": 0.01}, "threshold_shift_V": -0.572, "largest_force_left_eV_per_angstrom": 0.892, "dopants": {"Be": {"effective_coordination_number": 3.06, "oxygen_bond_angstrom": 1.582, "share_of_its_oxygens_on_Si": 0.69, "share_of_its_oxygens_on_Hf": 0.46}, "Zr": {"effective_coordination_number": 4.88, "oxygen_bond_angstrom": 2.063, "share_of_its_oxygens_on_Si": 0.32, "share_of_its_oxygens_on_Hf": 0.74}}, "Si_O_Si_bridges": 41, "oxygens_on_one_Si": 14, "O_O_bonds": 0}, "structure_from_the_learned_potentials": {"cell_angstrom": [10.5, 10.5, 28.0], "elements": "Si O O Si O O O O O O O O O O Si O O O O Si O Si O Si O O O Si O O Si O Si Si O O O O O Si O O Si Si Si Si Si O O O O O O Si Si O O O Si Si Si Si O O O O O O Si Si O O O O O Hf O O Hf Hf O O O Hf Hf O Hf O Hf O O Hf O O O O O O O O O O Hf Hf O Hf O Hf Hf Hf O O Hf O O O O O O O O Hf O O O O O O Hf O O Hf O Hf Hf O Hf O Hf Hf Hf O O O O O Zr Zr O Be O O Zr O O Be Zr O O O Be Be O O", "tags": "01100000110010110111111101010010011001101110101111100110110000110000011012222112121222122211122222122121112111112111221112112121122211112221212211111111111111111111", "positions_angstrom": [[5.218, 5.362, 7.889], [1.852, 3.914, 12.661], [8.182, 3.716, 9.194], [4.324, 3.213, 6.0], [1.137, 1.319, 5.816], [6.629, 0.207, 6.018], [0.399, 10.289, 7.97], [4.559, 6.758, 7.33], [2.643, 3.375, 10.123], [1.122, 8.906, 9.807], [2.836, 3.386, 5.358], [2.194, 7.564, 6.546], [5.37, 6.512, 11.951], [7.838, 1.337, 8.136], [1.3, 3.144, 9.262], [8.807, 5.974, 10.172], [4.456, 1.588, 6.129], [9.113, 8.671, 9.712], [2.331, 3.153, 18.154], [9.717, 1.652, 14.289], [5.363, 5.342, 9.527], [4.825, 0.797, 9.62], [3.173, 0.536, 9.68], [4.337, 0.532, 12.426], [0.028, 6.51, 5.397], [10.072, 0.374, 15.113], [10.154, 7.907, 7.551], [0.141, 7.487, 13.542], [5.563, 3.87, 5.124], [4.366, 4.037, 7.423], [9.753, 2.304, 11.353], [4.326, 9.26, 6.177], [7.028, 4.199, 5.826], [9.349, 4.854, 8.992], [9.913, 7.537, 12.068], [3.38, 8.829, 8.542], [7.637, 2.713, 6.034], [5.204, 0.164, 11.089], [3.37, 1.791, 12.155], [1.472, 2.885, 6.094], [4.366, 4.14, 11.851], [7.378, 7.986, 11.284], [6.578, 7.41, 12.569], [0.607, 7.782, 6.228], [2.976, 3.305, 11.714], [0.201, 0.11, 6.349], [8.856, 7.561, 10.852], [3.629, 9.93, 13.402], [10.237, 1.576, 12.725], [10.252, 2.974, 15.168], [6.091, 8.546, 13.576], [1.792, 2.91, 7.686], [9.182, 0.542, 6.037], [5.469, 5.096, 11.153], [7.513, 2.205, 9.457], [9.522, 5.233, 7.447], [5.869, 2.135, 9.653], [0.36, 2.098, 10.13], [10.381, 8.952, 8.783], [7.81, 1.194, 6.534], [5.103, 0.162, 6.57], [3.623, 8.076, 7.116], [0.376, 4.49, 9.342], [8.34, 1.656, 10.749], [5.194, 0.178, 8.178], [0.514, 9.245, 5.513], [6.644, 5.122, 7.121], [0.252, 3.848, 5.621], [9.777, 5.136, 5.86], [2.675, 9.424, 9.859], [2.669, 2.745, 15.189], [8.309, 4.967, 5.138], [2.236, 0.694, 17.613], [5.476, 8.464, 21.051], [5.477, 5.745, 20.867], [1.979, 7.0, 22.449], [1.978, 5.746, 20.867], [5.065, 2.21, 18.236], [9.068, 5.482, 18.657], [5.474, 1.744, 22.44], [4.26, 0.229, 16.548], [3.724, 0.451, 22.805], [7.232, 9.646, 19.119], [7.225, 9.582, 21.337], [0.226, 4.337, 21.354], [1.973, 3.219, 21.058], [5.262, 9.786, 14.886], [7.222, 2.891, 22.874], [8.973, 1.744, 22.443], [8.975, 3.222, 21.062], [1.13, 8.977, 16.532], [8.265, 5.88, 15.013], [7.44, 1.5, 17.924], [7.225, 8.146, 22.871], [1.969, 0.496, 20.854], [8.98, 5.75, 20.873], [8.972, 0.497, 20.854], [1.978, 8.466, 21.05], [9.872, 8.208, 14.815], [0.223, 2.891, 22.876], [5.474, 0.493, 20.853], [3.968, 8.428, 15.604], [3.725, 4.334, 21.347], [1.276, 1.583, 19.003], [0.192, 4.262, 19.299], [5.611, 5.889, 18.875], [3.727, 8.148, 22.87], [1.907, 5.204, 18.57], [6.72, 3.286, 17.271], [3.544, 2.154, 16.815], [8.99, 6.625, 16.796], [1.135, 5.032, 16.607], [5.476, 6.998, 22.45], [7.207, 4.252, 15.103], [3.786, 4.996, 19.294], [3.274, 5.5, 14.883], [7.222, 0.45, 22.81], [3.729, 5.703, 22.822], [5.293, 7.542, 17.829], [9.066, 9.348, 17.12], [8.741, 4.015, 17.19], [3.726, 9.582, 21.333], [7.103, 4.374, 19.138], [5.536, 2.502, 15.695], [7.227, 5.703, 22.827], [0.296, 6.662, 18.496], [8.977, 8.469, 21.059], [0.259, 10.242, 19.275], [8.96, 0.251, 18.528], [5.476, 3.218, 21.055], [0.234, 5.703, 22.83], [1.972, 1.744, 22.442], [6.427, 9.746, 16.561], [5.63, 0.272, 18.359], [7.392, 8.108, 17.311], [2.707, 6.963, 17.388], [0.227, 9.584, 21.335], [0.221, 0.449, 22.81], [8.979, 7.001, 22.455], [2.976, 9.184, 17.304], [7.225, 4.336, 21.352], [7.697, 6.413, 13.223], [3.723, 2.892, 22.871], [0.23, 8.147, 22.869], [9.432, 3.834, 11.726], [3.131, 8.856, 11.257], [4.469, 6.493, 16.042], [1.641, 4.29, 14.639], [8.078, 1.87, 14.119], [10.142, 9.536, 15.799], [10.139, 1.873, 17.86], [6.686, 6.945, 15.725], [0.555, 7.036, 16.498], [3.961, 9.701, 19.055], [1.648, 7.961, 13.424], [2.715, 8.792, 12.712], [6.434, 2.808, 13.938], [7.532, 6.854, 18.891], [5.488, 0.972, 13.537], [6.824, 4.321, 11.654], [9.844, 2.982, 16.746], [8.277, 4.677, 11.354], [5.334, 4.888, 17.122], [10.492, 5.966, 14.314]]}, "structure_after_r2SCAN": {"cell_angstrom": [10.5, 10.5, 28.0], "elements": "Si O O Si O O O O O O O O O O Si O O O O Si O Si O Si O O O Si O O Si O Si Si O O O O O Si O O Si Si Si Si Si O O O O O O Si Si O O O Si Si Si Si O O O O O O Si Si O O O O O Hf O O Hf Hf O O O Hf Hf O Hf O Hf O O Hf O O O O O O O O O O Hf Hf O Hf O Hf Hf Hf O O Hf O O O O O O O O Hf O O O O O O Hf O O Hf O Hf Hf O Hf O Hf Hf Hf O O O O O Zr Zr O Be O O Zr O O Be Zr O O O Be Be O O", "tags": "01100000110010110111111101010010011001101110101111100110110000110000011012222112121222122211122222122121112111112111221112112121122211112221212211111111111111111111", "positions_angstrom": [[5.218, 5.362, 7.889], [1.807, 3.869, 12.472], [8.187, 3.73, 9.137], [4.324, 3.213, 6.0], [1.137, 1.319, 5.816], [6.629, 0.207, 6.018], [0.399, 10.289, 7.97], [4.559, 6.758, 7.33], [2.654, 3.308, 10.041], [1.137, 8.905, 9.79], [2.836, 3.386, 5.358], [2.194, 7.564, 6.546], [5.431, 6.306, 11.985], [7.838, 1.337, 8.136], [1.276, 3.167, 9.222], [8.851, 6.071, 10.012], [4.456, 1.588, 6.129], [9.097, 8.769, 9.693], [2.533, 3.135, 17.815], [9.824, 1.608, 14.105], [5.37, 5.288, 9.524], [4.802, 0.869, 9.547], [3.139, 0.627, 9.545], [4.289, 0.403, 12.276], [0.028, 6.51, 5.397], [10.292, 0.399, 14.98], [10.154, 7.907, 7.551], [0.233, 7.428, 13.345], [5.563, 3.87, 5.124], [4.366, 4.037, 7.423], [9.727, 2.337, 11.274], [4.326, 9.26, 6.177], [7.028, 4.199, 5.826], [9.348, 4.885, 8.994], [9.934, 7.539, 11.939], [3.38, 8.829, 8.542], [7.637, 2.713, 6.034], [5.212, 0.158, 10.945], [3.302, 1.663, 12.077], [1.472, 2.885, 6.094], [4.364, 3.968, 11.798], [7.372, 7.861, 11.199], [6.697, 7.19, 12.484], [0.607, 7.782, 6.228], [2.956, 3.183, 11.621], [0.201, 0.11, 6.349], [8.871, 7.555, 10.728], [3.692, 9.857, 13.391], [10.311, 1.537, 12.551], [10.324, 2.989, 14.906], [6.262, 8.307, 13.53], [1.792, 2.91, 7.686], [9.182, 0.542, 6.037], [5.462, 4.926, 11.12], [7.496, 2.25, 9.42], [9.522, 5.233, 7.447], [5.838, 2.208, 9.586], [0.289, 2.124, 10.02], [10.381, 8.952, 8.783], [7.81, 1.194, 6.534], [5.103, 0.162, 6.57], [3.623, 8.076, 7.116], [0.387, 4.525, 9.347], [8.286, 1.697, 10.731], [5.194, 0.178, 8.178], [0.514, 9.245, 5.513], [6.644, 5.122, 7.121], [0.252, 3.848, 5.621], [9.777, 5.136, 5.86], [2.652, 9.529, 9.779], [2.74, 2.658, 14.925], [8.309, 4.967, 5.138], [2.453, 0.651, 17.358], [5.697, 8.431, 20.716], [5.698, 5.712, 20.532], [2.2, 6.967, 22.113], [2.2, 5.713, 20.532], [5.243, 2.16, 17.943], [9.28, 5.469, 18.365], [5.695, 1.711, 22.105], [4.479, 0.149, 16.312], [3.945, 0.418, 22.47], [7.458, 9.624, 18.812], [7.446, 9.549, 21.002], [0.448, 4.304, 21.019], [2.194, 3.186, 20.723], [5.459, 9.733, 14.679], [7.444, 2.858, 22.539], [9.194, 1.711, 22.107], [9.197, 3.19, 20.726], [1.362, 8.976, 16.262], [8.514, 5.572, 14.921], [7.625, 1.455, 17.551], [7.446, 8.113, 22.535], [2.19, 0.463, 20.518], [9.201, 5.718, 20.538], [9.194, 0.464, 20.518], [2.199, 8.433, 20.715], [10.079, 8.232, 14.61], [0.445, 2.858, 22.541], [5.695, 0.46, 20.517], [4.171, 8.35, 15.375], [3.947, 4.301, 21.012], [1.47, 1.588, 18.691], [0.394, 4.232, 18.969], [5.828, 5.823, 18.546], [3.949, 8.115, 22.534], [2.125, 5.18, 18.259], [6.826, 3.205, 16.918], [3.716, 2.081, 16.497], [9.226, 6.596, 16.541], [1.25, 5.018, 16.336], [5.698, 6.965, 22.114], [7.274, 4.059, 14.803], [4.002, 4.944, 18.977], [3.466, 5.406, 14.617], [7.444, 0.417, 22.474], [3.95, 5.67, 22.486], [5.505, 7.474, 17.504], [9.291, 9.277, 16.865], [8.876, 4.082, 16.758], [3.948, 9.55, 20.998], [7.325, 4.326, 18.796], [5.586, 2.416, 15.395], [7.448, 5.67, 22.492], [0.511, 6.664, 18.251], [9.198, 8.436, 20.724], [0.469, 10.236, 18.941], [9.168, 0.235, 18.208], [5.698, 3.185, 20.72], [0.455, 5.671, 22.495], [2.194, 1.711, 22.106], [6.662, 9.667, 16.276], [5.839, 0.233, 18.088], [7.621, 8.036, 17.01], [2.892, 6.9, 17.099], [0.449, 9.552, 21.0], [0.442, 0.416, 22.475], [9.2, 6.968, 22.12], [3.195, 9.118, 17.054], [7.447, 4.304, 21.017], [7.874, 6.087, 12.964], [3.945, 2.859, 22.535], [0.452, 8.114, 22.534], [9.408, 3.847, 11.741], [3.142, 9.138, 11.232], [4.686, 6.424, 15.724], [1.781, 4.259, 14.446], [8.17, 1.688, 13.954], [10.351, 9.519, 15.573], [10.316, 1.905, 17.587], [6.967, 6.711, 15.495], [0.757, 7.054, 16.265], [4.178, 9.642, 18.78], [1.771, 7.791, 13.219], [2.775, 8.773, 12.662], [6.544, 2.644, 13.609], [7.733, 6.817, 18.6], [5.547, 0.851, 13.296], [6.791, 4.117, 11.655], [10.041, 3.035, 16.502], [8.204, 4.774, 11.89], [5.48, 4.816, 16.815], [10.571, 5.919, 14.104]]}, "run_times": ["melt and quench of 2 cells with the learned potential PET-MAD, 64 runs (164 atoms): 2,131 to 5,766 s each on 4 vCPUs (AMD EPYC, Intel Xeon).", "r²SCAN relaxation, 128 runs (164 atoms): 101 to 643 s each on 16 vCPUs (AMD EPYC, Intel Xeon).", "HSE06 single point, 4 runs (164 atoms): 531 to 794 s each on 16 vCPUs (AMD EPYC, Intel Xeon)."]}